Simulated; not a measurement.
{"formula": "Mg6Rh5Pd", "space_group": "Cmmm", "property": "plasma frequency and Fermi velocity", "method": {"name": "r²SCAN", "program": "The DFT code and BoltzTraP2 26.3.1", "known_error": "In our tests on 28 metals, its plasma frequencies missed the measured ones by 13% in the median and were mostly too high, most of all in the magnets Fe and FeSn, at 1.7 and 2.6 times the measured."}, "notes": ["BoltzTraP2 interpolated the bands from 1296 irreducible k-points. The sums over the Fermi surface are at 300 K, without spin–orbit coupling. The plasma frequency is Drude's, unscreened. All electrons are taken to have one mean free path λ, which isn't calculated. Correlations that make electrons heavier are left out."], "values": {"plasma_frequency_eV": 6.0, "rms_fermi_velocity_1e5_m_per_s": 6.88, "resistivity_times_mean_free_path_1e-16_ohm_m2": 9.76, "lowest_plasma_frequency_eV": 5.85, "highest_plasma_frequency_eV": 6.22, "resistivity_times_mean_free_path_along_best_axis_1e-16_ohm_m2": 9.17, "resistivity_times_mean_free_path_along_worst_axis_1e-16_ohm_m2": 10.1}, "structure": {"cell": {"a": 4.378, "b": 13.133, "c": 6.204}, "sites": [["Mg", "4k", 0, 0, 0.2471], ["Mg", "8n", 0, 0.3319, 0.2483], ["Rh", "2b", 0.5, 0, 0], ["Rh", "4i", 0, 0.166, 0], ["Rh", "4j", 0, 0.1663, 0.5], ["Pd", "2c", 0.5, 0, 0.5]], "relaxed_in": "r²SCAN", "starting_structure": "a calculated one from the Alexandria database"}, "ground_state": {"method": "r²SCAN", "program": "dft", "energy_above_hull_meV_per_atom": 2, "magnetic_order": "none"}, "notes_on_the_results": {"notes": ["The plasma frequency is 6.22 eV along a, 5.92 along b and 5.85 along c, with a root mean square of 6.00. On their own k-mesh, these sums have 0.43 states per eV and atom at the Fermi level.", "The resistivity times λ is 9.17 × 10⁻¹⁶ Ω m² along a, 10.1 along b and 10.1 along c, with a harmonic mean of 9.76."]}, "run_times": {"this_property": ["r²SCAN single point with band energies, 8 runs (12 atoms, 270 k-points): from 10 s (bands at 88 k-points) to 21 s (bands at 648 k-points) on 16 vCPUs (AMD EPYC), summing to 2.1 min.", "BoltzTraP2, band interpolation and Boltzmann transport, 4 runs (12 atoms): from 12 s (7 bands, 88 irreducible k-points) to 25 s (8 bands, 1,296 irreducible k-points) on 4 vCPUs (AMD EPYC), summing to 67 s.", "Together these used 39 vCPU-minutes."]}}